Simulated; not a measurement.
{"formula": "Cu6OF11", "space_group": "P1", "property": "orbital make-up of the electronic states", "method": {"name": "r²SCAN, with Löwdin's projections of the states", "program": "our DFT code", "known_error": "In our tests on 61 crystals, our DFT code and VASP agreed within 0.05 eV on a centre and 1 point on a share nine times in ten, but another choice of orbitals often changes a share by 10 to 60% of itself, and typically moves a centre by 0.1 eV, or by 0.3 for an early metal's d and 0.7 for a metal's p."}, "notes": ["Our DFT code projects the states on free atoms' orbitals, made orthogonal by Löwdin's method, and our own script averages over energy, so counts and shares are approximate.", "A shell's centre is the mean energy of the middle 80% of its filled states, over all its element's atoms, and its marks are the means around their 10% and 90% points. Its count includes its share of the bonds, so a formally empty shell has one too.", "What a shell has below the lowest energy that is counted, as in the 2s bands of N, O and F, is left out, so its count can be short.", "Energies are from the valence-band top, and states are counted down to −12 eV. A shell may have gaps between its marks, so its centre is a mean and needn't be a level. Weight in a distant band can pull a mark far out, and the centre too.", "The shares of the highest filled and the lowest empty state are means over any states that are degenerate with them. Those within 0.3 eV can differ, since a flatter band nearby can outweigh that state.", "The rest of the states lies in shells that aren't named, such as most elements' outer s, or in no orbital, as between the atoms. Most metals' empty p shells aren't projected on, so their neighbours' counts and shares take in part of that weight.", "The remaining notes are on the crystal's structure and ground state.", "r²SCAN can choose the wrong magnetic order, or give one to a crystal that really has none."], "caution": "The crystal's structure or ground state is in some doubt; see the notes after the results.", "structure": {"cell": {"a": 4.556, "b": 4.553, "c": 9.775, "alpha": 89.25, "beta": 83.42, "gamma": 88.6}, "sites": [["Cu", "1a", 0, 0, 0], ["Cu", "1a", -0.0008, 0.9961, 0.3429], ["Cu", "1a", 0.4613, 0.5301, 0.4944], ["Cu", "1a", 0.4943, 0.495, 0.8278], ["Cu", "1a", 0.5017, 0.4969, 0.1662], ["Cu", "1a", 0.9957, 0.9961, 0.6551], ["O", "1a", 0.1879, 0.8314, 0.498], ["F", "1a", 0.2067, 0.8048, 0.8449], ["F", "1a", 0.2086, 0.8015, 0.1845], ["F", "1a", 0.2635, 0.3248, 0.6472], ["F", "1a", 0.2794, 0.3012, 0.3145], ["F", "1a", 0.2887, 0.2987, 0.9854], ["F", "1a", 0.699, 0.6984, 0.6758], ["F", "1a", 0.6982, 0.7156, 0.344], ["F", "1a", 0.714, 0.6984, 0.0159], ["F", "1a", 0.7583, 0.223, 0.4778], ["F", "1a", 0.7849, 0.1893, 0.8152], ["F", "1a", 0.7992, 0.193, 0.1612]], "relaxed_in": "r²SCAN", "starting_structure": "a calculated one from the Materials Project"}, "values": {"filled_shells": {"Cu 3d": {"electrons_per_atom": 9.1, "centre_eV": -2.34, "lower_mark_eV": -5.5, "upper_mark_eV": -0.8}, "O 2p": {"electrons_per_atom": 5.0, "centre_eV": -2.68, "lower_mark_eV": -5.7, "upper_mark_eV": -0.2}, "F 2p": {"electrons_per_atom": 5.7, "centre_eV": -4.52, "lower_mark_eV": -6.5, "upper_mark_eV": -2.0}}, "shares_within_0.3_eV_of_the_valence_band_top_percent": {"Cu 3d": 55, "O 2p": 27, "F 2p": 15, "the rest": 3}, "shares_within_0.3_eV_of_the_conduction_band_bottom_percent": {"Cu 3d": 63, "F 2p": 22, "O 2p": 12, "the rest": 4}, "shares_of_the_highest_filled_state_percent": {"Cu 3d": 58, "F 2p": 26, "O 2p": 13, "the rest": 3}, "shares_of_the_lowest_empty_state_percent": {"Cu 3d": 68, "F 2p": 20, "O 2p": 6, "the rest": 5}, "other_spins_edge_below_the_valence_band_top_eV": 0.08, "other_spins_edge_above_the_conduction_band_bottom_eV": 0.68, "top_and_bottom_have_opposite_spins": true}, "ground_state": {"method": "r²SCAN", "program": "our DFT code", "energy_above_hull_meV_per_atom": 39, "magnetic_order": "ferrimagnetic", "kind_of_order_is_decided_in_this_method": false}, "notes_on_the_results": {"notes": ["The remaining notes are on the crystal's structure and ground state.", "The magnetic order is undecided, since the lowest states are too close to rank with confidence.", "Without a U, the gap in r²SCAN of a compound with moments on an open d shell can be several times too narrow."]}, "run_times": {"this_property": ["Our DFT code, r²SCAN single point with density of states (18 atoms, 147 k-points, 864-point k-mesh for the density of states, spin-polarised): 4.4 min on 16 vCPUs (AMD EPYC)."]}}